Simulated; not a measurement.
{"formula": "Y3ScO6", "space_group": "Ia-3", "property": "effective masses", "method": {"name": "r²SCAN without spin–orbit coupling or phonons, as the bare bands' conductivity masses, averaged over each edge's carriers at 300 K", "program": "The DFT code and BoltzTraP2 26.3.1", "known_error": "We have no test on bands as narrow as its holes', whose masses depend strongly on the functional, and whose real carriers often hop as small polarons, while in our tests the electrons' masses of 12 semiconductors were 8% off HSE06's."}, "notes": ["The distance to the next band is the least at one k-point, among the states within 0.1 eV of the edge.", "Coordinates of k are in the reciprocal axes of the conventional cell.", "The remaining notes are on the crystal's structure and ground state.", "The gap in r²SCAN is typically 20 to 30% too narrow, by our tests."], "caution": "The crystal's structure or ground state is in some doubt; see the notes after the results.", "values": {"electron_mass_mₑ": 0.74, "electron_density_of_states_mass_mₑ": 0.71, "effective_density_of_conduction_states_at_300_K_per_cm3": 1.5e+19, "conduction_bottom_at": "Γ", "distance_to_the_next_conduction_band_eV": 0.54, "hole_mass_mₑ": 4.9, "hole_density_of_states_mass_mₑ": 14, "effective_density_of_valence_states_at_300_K_per_cm3": 1.3e+21, "valence_top_at": "near k = (0.27, 0, 0)", "distance_to_the_next_valence_band_eV": 0.0}, "structure": {"cell": {"a": 10.421}, "sites": [["Y", "24d", 0.2856, 0, 0.25], ["Sc", "8a", 0, 0, 0], ["O", "48e", 0.0921, 0.1357, 0.6277]], "relaxed_in": "r²SCAN", "starting_structure": "an ordered model of a disordered alloy, made by putting other elements into a structure from the Materials Project or the Crystallography Open Database and relaxing it with the learned potential PET-OMat"}, "ground_state": {"method": "r²SCAN", "program": "dft", "energy_above_hull_meV_per_atom": 29, "magnetic_order": "none"}, "notes_on_the_results": {"notes": ["The valence band comes within 0.02 eV of its top at Γ too.", "Two bands meet at the valence top.", "The remaining notes are on the crystal's structure and ground state.", "The crystal lies 29 meV per atom above another structure of this formula, one built by analogy with a form of Ho₃ScO₆, in space group R-3."]}, "run_times": {"this_property": ["r²SCAN single point with band energies, 5 runs (40 atoms, 3×3×3 k-mesh): from 10 s (bands at 11 k-points) to 65 s (bands at 320 k-points) on 16 vCPUs (AMD EPYC), summing to 3.4 min.", "r²SCAN single point with band energies (40 atoms, 3×3×3 k-mesh, bands at 1 k-point): 13 s on 4 vCPUs (AMD EPYC).", "BoltzTraP2, band interpolation and Boltzmann transport (40 atoms, 16 bands, 252 irreducible k-points): 6 s on 4 vCPUs (Intel Xeon).", "Together these used 55 vCPU-minutes."]}}